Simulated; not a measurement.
{"conductor": "Ir (fcc)", "boundary": "Σ93 (825)[11-2] symmetric tilt boundary", "disorientation_deg": 35.2, "series": ["The resistance of grain boundaries in Ir (fcc): symmetric tilt about [11-2]", "The resistance of the Σ93 (825)[11-2] symmetric tilt boundary in cubic conductors"], "method": "Landauer transmission at zero bias between two semi-infinite perfect crystals, from plane-wave PAW DFT in our DFT code, in r²SCAN, PBEsol, LAK (the meta-GGA of Lebeda, Aschebrock and Kümmel) and PBEsol+SOC (with spin–orbit coupling), all on one structure. The junction's potential comes from a slab of 242 atoms, with about 15 Å or more of each crystal, k-points that span 38 Å or more, a Gaussian smearing of 0.1 eV and no search for lower electronic states. Each crystal's potential comes from a bulk run of its own. The plane waves fade out smoothly around 570 eV in r²SCAN, 330 eV in PBEsol, 570 eV in LAK and 330 eV in PBEsol+SOC. The conductance per area, G, is averaged over the electrons' energies at 300 K, with the atoms at rest, and is summed over 208 inequivalent k-points in r²SCAN, which the program refined. With G₁ and G₂ the perfect crystals' ballistic conductances, the specific resistance is 1/G − (1/G₁ + 1/G₂)/2, a formula that takes the arriving electrons' directions to be randomised. 1 fΩ m² is 10⁻¹⁵ Ω m². In r²SCAN, PBEsol, LAK and PBEsol+SOC we left out the program's second self-consistent run, at 300 K and on refined k-points.", "structure_found_by": "The clean boundary is flat, ordered and at 0 K. 784 trials on interatomic potentials, ranked by the learned potential PET-MAD, proposed its forms. r²SCAN relaxed the best in a periodic bicrystal, whose boundaries are about 13 Å apart, and this is the lowest that ended soundly, or the simplest that ties with it. It was then set between two perfect crystals at r²SCAN's lattice, which were held at the offset of that bicrystal's grains, and r²SCAN relaxed the 19 Å between them again, in a slab with about 7 Å or more of each.", "tests": "On 15 ordered grain boundaries in 11 conductors, 25 Å of each crystal in the slab changed the resistance by at most 0.5%. Relaxing a region about 10 Å thicker around each of those boundaries changed its resistance by at most 2%. As a second code, SIESTA with TBtrans repeated 200 of our smaller ordered boundaries in PBEsol, on the same structures and by the same formula. Of those, 95 had a guest, and 183 were drawn at random. It gave no result on 2 more. Our DFT code's whole resistance differed from SIESTA's by a median 1.3%, and by at most 20%.", "lab_check": "This method missed its lab check. As a share of what measured polycrystals show for each boundary crossed, which is itself uncertain by up to twofold, the median resistance of clean coincidence boundaries was about 90% in Al, 20% in Cu and 20% in Ni. Against less certain measurements it was about 50% in Au and 80% in Mo. Aluminium's coherent twin resisted 9 times as much as in its one measurement, in each of two programs. Earlier studies by this method missed too, as real boundaries in bulk metals resisted more than the calculated ones.", "doubts": ["Some of these results are doubtful; see the notes after them."], "results": {"r²SCAN": {"specific_resistance_fOhm_m2": 0.653, "conductance_per_fOhm_m2": 0.8707, "perfect_crystal's_ballistic_conductance_per_fOhm_m2": 2.02, "percent_of_channels_reflected": 56.9, "program's_estimate_of_the_k_sum's_error_in_the_conductance_percent": 0.9}, "PBEsol": {"specific_resistance_fOhm_m2": 0.633, "conductance_per_fOhm_m2": 0.889, "perfect_crystal's_ballistic_conductance_per_fOhm_m2": 2.04, "percent_of_channels_reflected": 56.3, "program's_estimate_of_the_k_sum's_error_in_the_conductance_percent": 0.8}, "LAK": {"specific_resistance_fOhm_m2": 0.692, "conductance_per_fOhm_m2": 0.8372, "perfect_crystal's_ballistic_conductance_per_fOhm_m2": 1.99, "percent_of_channels_reflected": 58.0, "program's_estimate_of_the_k_sum's_error_in_the_conductance_percent": 0.8}, "PBEsol+SOC": {"specific_resistance_fOhm_m2": 0.672, "conductance_per_fOhm_m2": 0.8402, "perfect_crystal's_ballistic_conductance_per_fOhm_m2": 1.93, "percent_of_channels_reflected": 56.4, "program's_estimate_of_the_k_sum's_error_in_the_conductance_percent": 0.9}}, "range_across_methods_as_percent_of_their_mean": 8.9, "resistivity_that_one_such_boundary_across_a_line_every_10_nm_would_add_uOhm_cm": {"r²SCAN": 6.53, "PBEsol": 6.33, "LAK": 6.92, "PBEsol+SOC": 6.72}, "copper_calculated_likewise": {"boundary": "Σ93 (825)[11-2] symmetric tilt boundary", "specific_resistance_fOhm_m2": {"r²SCAN": 0.126, "PBEsol": 0.126, "LAK": 0.13}, "this_boundary's_over_that": {"r²SCAN": 5.2, "PBEsol": 5.0, "LAK": 5.3}}, "the_boundary": {"about": "In r²SCAN, for the clean boundary in the periodic bicrystal. A bond joins atoms within 3.28 Å. An atom is disturbed if its neighbours lie, as a root mean square, over a tenth of the shortest bond from their places in either grain.", "lattice_constants_A": [3.845, 3.845, 3.845], "energy_J_m2": 1.845, "excess_volume_A3_per_A2": 0.36, "repeat's_area_A2": 71.3, "the_boundary's_plane_is": "no mirror or glide plane", "disturbed_atoms_per_nm2": 36.5, "net_bonds_missing_per_nm2": 25.3, "shortest_distances_A": {"bicrystal": {"Ir–Ir": 2.48}, "bulk": {"Ir–Ir": 2.72}}}, "its_electrons": {"method": "r²SCAN", "percent_reflected_at_0.15_eV_below_the_Fermi_level_at_it_and_0.15_eV_above": [58, 57, 56], "least_and_most_Bader_charge_e": {"between_the_crystals": {"Ir": [-0.04, 0.03]}, "in_the_lower_crystal": {"Ir": 0.0}}}, "structure": {"repeat_in_the_plane_A": [[4.7091, 0.0, 0.0], [0.0, 15.1377, 0.0]], "lower_crystal": {"fills_the_heights_below_A": 3.179, "vectors_A": [[4.7091, 0.0, 0.0], [0.0, 15.1377, 0.0], [-0.7849, 4.639, 0.1994]], "atoms_A": [["Ir", 1.179, 11.336, 6.269]]}, "atoms_between_A": [["Ir", 3.541, 2.301, 3.271], ["Ir", 2.758, 6.939, 3.473], ["Ir", 1.97, 11.576, 3.673], ["Ir", 1.191, 1.081, 3.873], ["Ir", 0.401, 5.715, 4.08], ["Ir", 4.325, 10.357, 4.279], ["Ir", 3.546, 14.998, 4.467], ["Ir", 2.754, 4.499, 4.686], ["Ir", 1.966, 9.138, 4.884], ["Ir", 1.184, 13.774, 5.078], ["Ir", 0.402, 3.277, 5.276], ["Ir", 4.322, 7.916, 5.472], ["Ir", 3.536, 12.553, 5.672], ["Ir", 2.758, 2.054, 5.858], ["Ir", 1.973, 6.694, 6.061], ["Ir", 1.179, 11.328, 6.27], ["Ir", 0.406, 0.841, 6.471], ["Ir", 4.331, 5.482, 6.673], ["Ir", 3.543, 10.122, 6.878], ["Ir", 2.768, 14.754, 7.043], ["Ir", 1.976, 4.252, 7.265], ["Ir", 1.183, 8.885, 7.458], ["Ir", 0.4, 13.512, 7.657], ["Ir", 4.324, 3.018, 7.866], ["Ir", 3.542, 7.668, 8.066], ["Ir", 2.746, 12.313, 8.262], ["Ir", 1.972, 1.822, 8.456], ["Ir", 1.189, 6.456, 8.653], ["Ir", 0.383, 11.077, 8.882], ["Ir", 4.324, 0.571, 9.053], ["Ir", 3.556, 5.214, 9.278], ["Ir", 2.75, 9.895, 9.471], ["Ir", 1.965, 14.535, 9.596], ["Ir", 1.181, 4.029, 9.843], ["Ir", 0.404, 8.638, 10.061], ["Ir", 4.3, 13.262, 10.28], ["Ir", 3.558, 2.775, 10.454], ["Ir", 2.738, 7.471, 10.616], ["Ir", 1.925, 12.1, 10.887], ["Ir", 1.198, 1.656, 11.072], ["Ir", 0.479, 6.202, 11.235], ["Ir", 4.24, 10.738, 11.507], ["Ir", 3.471, 0.259, 11.633], ["Ir", 2.706, 4.822, 11.811], ["Ir", 1.938, 9.69, 11.96], ["Ir", 1.188, 14.378, 12.037], ["Ir", 3.522, 6.838, 13.036], ["Ir", 4.294, 2.158, 13.086], ["Ir", 0.291, 12.374, 13.206], ["Ir", 1.097, 7.834, 13.43], ["Ir", 1.889, 3.227, 13.552], ["Ir", 2.852, 13.808, 13.835], ["Ir", 3.558, 9.266, 13.977], ["Ir", 4.277, 4.568, 14.16], ["Ir", 0.383, 15.093, 14.438], ["Ir", 1.198, 10.381, 14.601], ["Ir", 1.941, 5.731, 14.802], ["Ir", 2.756, 1.111, 14.991], ["Ir", 3.526, 11.636, 15.222], ["Ir", 4.31, 7.002, 15.472], ["Ir", 0.392, 2.366, 15.583], ["Ir", 1.197, 12.825, 15.758], ["Ir", 1.962, 8.18, 16.003], ["Ir", 2.734, 3.546, 16.176], ["Ir", 3.544, 14.065, 16.405], ["Ir", 4.321, 9.427, 16.603], ["Ir", 0.384, 4.777, 16.797], ["Ir", 1.184, 0.137, 16.986], ["Ir", 1.963, 10.627, 17.189], ["Ir", 2.747, 5.978, 17.405], ["Ir", 3.534, 1.353, 17.598], ["Ir", 4.327, 11.859, 17.791], ["Ir", 0.408, 7.223, 18.019], ["Ir", 1.185, 2.589, 18.179], ["Ir", 1.973, 13.089, 18.38], ["Ir", 2.755, 8.447, 18.586], ["Ir", 3.529, 3.794, 18.789], ["Ir", 4.326, 14.3, 18.996], ["Ir", 0.399, 9.66, 19.199], ["Ir", 1.176, 5.019, 19.388], ["Ir", 1.965, 0.384, 19.584], ["Ir", 2.753, 10.883, 19.78], ["Ir", 3.535, 6.242, 19.979], ["Ir", 4.317, 1.604, 20.172], ["Ir", 0.397, 12.104, 20.371], ["Ir", 1.187, 7.465, 20.592], ["Ir", 1.966, 2.823, 20.779], ["Ir", 2.751, 13.319, 20.974], ["Ir", 3.541, 8.685, 21.184], ["Ir", 4.321, 4.042, 21.385], ["Ir", 0.4, 14.543, 21.585], ["Ir", 1.183, 9.906, 21.785]], "upper_crystal": {"fills_the_heights_above_A": 21.878, "vectors_A": [[-4.7091, 0.0, 0.0], [0.0, -15.1377, 0.0], [0.7849, -4.639, 0.1994]], "atoms_A": [["Ir", 3.53, 3.802, 18.788]]}}, "notes_on_the_results": {"doubts": ["In the transmission's longer slab r²SCAN leaves a force of 0.13 eV/Å on a relaxed atom."]}, "run_times": ["r²SCAN relaxation between two leads, in our DFT code (162 atoms): 687 s on 32 vCPUs (Intel Xeon).", "r²SCAN transmission in our DFT code (242 atoms): 425 s on one H100.", "PBEsol transmission in our DFT code (242 atoms): 386 s on one H100.", "LAK transmission in our DFT code (242 atoms): 445 s on one H100.", "PBEsol+SOC transmission in our DFT code (242 atoms): 1,866 s on one H100."]}